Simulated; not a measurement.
{"formula": "NiSi3P2", "space_group": "P1", "property": "surface energy and work function", "of": {"face": "(1 1 -1)", "terminations": ["0.5 Si (out of 2 Si), with 2 P at 1.53 Å beneath it as cut", "1.5 Si (out of 2 Si), with Si at 0.28 Å beneath it as cut"]}, "method": {"name": "r²SCAN on a slab", "program": "dft", "known_error": "In our r²SCAN tests, work functions were 0.2 eV too low on average and up to 0.7 (37 faces of 16 crystals), and five elements' mean surface energies within 21% of measurement; compounds' are untested."}, "notes": ["The slab has no spin, so any moment that Ni would take up at the face is left out.", "The surface stress is rough: in our test on one face of a metal, it went from 0.8 to 1.9 N/m with the mesh and the thickness.", "The cut shares one plane's atoms unevenly between the two sides, and a face that ends in a whole plane can have very different values.", "The cut breaks 4.5 Si–P (2.26 to 2.32 Å), 3.0 Ni–P (2.28 to 2.30 Å), 2.2 Ni–Si (2.25 to 2.28 Å) and 2.2 Si–Si (2.38 to 2.39 Å) bonds per nm², for the two new faces together.", "The slab's two sides differ, so its energy and stress are their means, and any pair of numbers is in the order of the terminations.", "The slab is bare and stoichiometric. A learned potential (PET-OMat) chose its cut and starting positions, from which r²SCAN relaxed it, with its middle held. A reconstruction may have been missed, and no other thickness was tried."], "caution": "Some of these results are doubtful; see the notes after them.", "values": {"mean_surface_energy_J_per_m2": 1.26, "work_function_eV": [5.36, 5.02], "mean_tensile_surface_stress_averaged_over_directions_N_per_m": 1.3, "outer_atoms_move_out_from_slab_middle_A": [{"Si": -0.69}, {"Si": {"least": 0.14, "greatest": 0.24}}]}, "structure": {"cell": {"a": 4.709, "b": 5.372, "c": 7.864, "alpha": 92.11, "beta": 92.93, "gamma": 108.51}, "sites": [["Ni", "1a", 0, 0, 0], ["Ni", "1a", 0.1491, 0.2833, 0.4415], ["Si", "1a", 0.1958, 0.7326, 0.8462], ["Si", "1a", 0.3063, 0.0297, 0.2472], ["Si", "1a", 0.4903, 0.2982, 0.669], ["Si", "1a", 0.7238, 0.6192, 0.1101], ["Si", "1a", 0.8249, 0.2358, 0.1997], ["Si", "1a", 0.8297, 0.8963, 0.5126], ["P", "1a", 0.3292, 0.3876, 0.9261], ["P", "1a", 0.4324, 0.6653, 0.3302], ["P", "1a", 0.6549, 0.9761, 0.7687], ["P", "1a", 0.9509, 0.5442, 0.5979]], "relaxed_in": "r²SCAN", "starting_structure": "a calculated one from the Alexandria database", "slab": {"atoms": 96, "thickness_A": 11.2, "surface_cell": {"a": 8.96, "b": 15.14, "gamma": 98.7}}}, "ground_state": {"method": "r²SCAN", "program": "dft", "energy_above_hull_meV_per_atom": 53, "magnetic_order": "none"}, "notes_on_the_results": {"notes": ["Relaxing moves Si atoms by up to 1.4 Å, so the values are of a face that has rearranged, and may no longer end as it was cut.", "Another cut of this face gives 1.19 J/m², as the mean of its two sides."]}, "run_times": {"this_property": ["The learned potential PET-OMat, first guess at the structure, which DFT may not use (12 atoms): 8 s on 4 vCPUs (AMD EPYC).", "The learned potential PET-OMat, screening and relaxations of candidate slabs, 3 runs (at most 112 atoms): from 1.9 min (1 face) to 9.8 min (18 faces) on 16 vCPUs (AMD EPYC), summing to 15 min.", "r²SCAN relaxation in a fixed cell, 4 runs (cell with vacuum): from 74 s (48 atoms, 21 k-points, 6 steps) to 6.8 min (96 atoms, 15 k-points, 7 steps) on 16 vCPUs (Intel Xeon), summing to 12 min.", "r²SCAN single point, 8 runs: from 72 s (12 atoms, 1,150 k-points) to 5.0 min (24 atoms, 672 k-points) on 16 vCPUs (Intel Xeon), summing to 19 min.", "Together these used 12 vCPU-hours.", "These runs were for 4 cuts of its faces together."]}}